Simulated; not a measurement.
{"formula": "LiCaAlF6", "space_group": "P-31c", "property": "relaxed structure and ground state", "method": {"name": "r²SCAN+rVV10", "program": "dft", "in_general": "The crystal is relaxed with density functional theory in a plane-wave PAW code, using r²SCAN+rVV10, with spin. That is r²SCAN, a meta-GGA functional, with the nonlocal rVV10 term for dispersion forces. DFT starts from a learned potential's guess (PET-MAD or PET-OMat) where that lies near the starting structure, and from the starting structure too where the guess goes far. A few collinear magnetic orders are tried wherever a moment survives, and the relaxation keeps the starting symmetry unless such an order lowers it. All this is at 0 K, for perfectly ordered crystals, without zero-point energy, spin–orbit coupling or a Hubbard U."}, "values": {"volume_Å3_per_atom": 11.4, "density_g_per_cm3": 3.04, "formation_energy_eV_per_atom": -3.901, "cohesive_energy_eV_per_atom": 5.33, "band_gap_eV": 8.8, "least_direct_gap_eV": 8.84, "magnetic_order": "none"}, "structure": {"cell": {"a": 4.965, "c": 9.611}, "sites": [["Li", "2c", "1/3", "2/3", 0.25], ["Ca", "2b", 0, 0, 0], ["Al", "2d", "2/3", "1/3", 0.25], ["F", "12i", 0.027, 0.3753, 0.643]], "relaxed_in": "r²SCAN+rVV10", "starting_structure": "a measured one from the Crystallography Open Database", "before_relaxation": {"space_group": "P-31c", "cell": {"a": 5.007, "c": 9.642}, "sites": [["Li", "2c", "1/3", "2/3", 0.25], ["Ca", "2b", 0, 0, 0], ["Al", "2d", "2/3", "1/3", 0.25], ["F", "12i", 0.0311, 0.3769, 0.6434]]}}, "measured": ["Measured at an unlisted temperature: a = 5.007 Å and c = 9.642 Å (Crystallography Reports 38, 446, 1993; COD 9012618). The relaxed volume is 2.0% smaller. In the measured cell, the relaxed fractional coordinates put every atom within 0.02 Å of its measured place."], "notes_on_the_results": {"notes": ["Relaxed LiCaAlF₆: space group P-31c, 18 atoms in the primitive cell, 11.40 Å³ per atom, 3.04 g/cm³", "Neighbours: Li has 6 F at 1.98 Å [LiF₆ octahedron, angles 77 to 96°]. Ca has 6 F at 2.26 Å [CaF₆ octahedron]. Al has 6 F at 1.81 Å [AlF₆ octahedron]. F has 1 Al at 1.81 Å, 1 Li at 1.98 Å and 1 Ca at 2.26 Å. The shortest Li–Al distance is 2.87 Å, Li–Ca 3.74 Å and Ca–Al 3.74 Å.", "Formation energy: −3.901 eV per atom, from bcc Li (space group Im-3m), fcc Ca (space group Fm-3m), fcc Al (space group Fm-3m) and F₂ molecules.", "Magnetism: no moments survive from a start with parallel spins.", "Band gap (r²SCAN+rVV10): 8.80 eV, indirect, from a point near k = (0.24, 0.19, 0.04) to Γ. The least direct gap is 8.84 eV, at Γ. Here k is in the reciprocal axes of the conventional cell."]}, "run_times": {"this_calculation": ["r²SCAN+rVV10 single point (18 atoms, 48 k-points, spin-polarised): 12 s on 4 vCPUs (Intel Xeon).", "r²SCAN+rVV10 single point (18 atoms, 256 k-points): 5 s on 16 vCPUs (AMD EPYC).", "r²SCAN+rVV10 relaxation (18 atoms, 48 k-points, 7 steps): 13 s on 16 vCPUs (AMD EPYC).", "r²SCAN+rVV10 single point with band energies (18 atoms, 48 k-points, bands at 55 k-points): 5 s on 16 vCPUs (Intel Xeon).", "r²SCAN+rVV10 single point with band energies (18 atoms, 48 k-points, bands at 22 k-points): 7 s on 4 vCPUs (AMD EPYC).", "Together these used 7.4 vCPU-minutes."]}}